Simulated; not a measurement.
{"step": "CH3CH2CH* → CH3CH2C* + H*", "face": "γ-TiAl(110)", "about": "Part of a network of reactions for the thermal atomic layer deposition of TiAl on itself. The slab was cut from the crystal at rev-vdW-DF2's lattice (a = 2.808, c = 4.064 Å), and is 8.4 Å thick, with its lowest 57% of atoms held and Al outermost. Its indices are those of the usual four-atom cell, whose a is √2 times that one. In rev-vdW-DF2 it had the lowest surface energy, by only 1 to 3%, of 8 endings of 5 low-index faces that aren't polar, each in its smallest cell, at chemical potentials midway between those of the film's equilibria with its two neighbouring solids. In rev-vdW-DF2's tests of this slab with Cl, CO and an adatom, a finer k-mesh than the energies' moved an energy of adsorption by up to 0.02 eV (1.3%), a wider cell (where the site was the same) by 0.02 eV (1.4%), and more held layers by 0.09 eV (6.0%), where the percentages are of those energies' mean size. The film is taken to be this form of the crystal, though it may grow in another, or be amorphous. The clean slab has no moment in rev-vdW-DF2, but r²SCAN+rVV10 has a magnetic state that is 5 meV an atom lower, which isn't used.", "method": "Plane-wave PAW DFT in our DFT code. rev-vdW-DF2 made the structures and vibrations, from starts that learned potentials proposed, and r²SCAN+rVV10, optB88-vdW and RPBE are single points on those structures. optB88-vdW is close kin to rev-vdW-DF2, so their agreement shows little, and RPBE has no dispersion, so it binds large fragments too weakly. A star marks what is adsorbed. Each fragment is alone in its cell on a clean face, where a film that grows is crowded and rough. Energies are electronic, with no zero-point energy unless they say so. The slab is Al48Ti36, with its lowest 48 atoms held, in a cell of 1.37 nm² by 25 Å, with a dipole correction. Its k-mesh is 2×2 shifted for structures and 3×3 for energies, which are extrapolated from a Gaussian smearing of 0.2 eV. Each energy had a search for lower electronic states. rev-vdW-DF2's also tested for a magnet, and the other methods have spin only where it found one. Wavenumbers are with the slab held still, so by the reduced mass the stretch of a bond to one of its atoms is too low, by up to about half where that atom is much the lighter. Reactants and products are each at their lowest found, and apart, from runs that aren't among those timed here. Atoms count as bonded within 1.22 times the sum of their covalent radii plus 0.1 Å, and hollows of different stacking aren't told apart.", "search": "The learned potential PET-MAD began 18 scans and 40 guesses with the bonds half made, and refined the lowest, which it also tried at 24 other places. Another learned potential climbed from 32 copies of the lowest tops. DFT tried 3 of the lowest paths, and a lower one may exist. Moves between sites and conformers are taken to be faster than the step. One calculator jumped between all these structures, which is the likely cause of any warning on its trajectory's energy.", "known_errors": ["Against 15 barriers of small molecules on Ru, Rh, Ir and NiAl, derived from measurements (three are those of functionals that match molecular beams, one of them RPBE), the mean absolute error was 0.41 eV (46% of the mean size) in rev-vdW-DF2, 0.50 (55%) in r²SCAN+rVV10, 0.35 (39%) in optB88-vdW and 0.16 (18%) in RPBE. On average rev-vdW-DF2 put the 7 from the gas 0.56 eV (77%) too low, the 5 splittings on the surface 0.29 eV (31%) too low and the 3 recombinations 0.28 eV (22%) too high. In rev-vdW-DF2, 29 differences between them of over 0.2 eV (0.87 on average) were 58% off, and 86% had the right sign. So rev-vdW-DF2 missed our pass mark (0.2 eV and 25%, with differences under 50% off and 85% right in sign). RPBE met it. Trends between faces are barely tested. No measured case had a halogen, a precursor or a large ligand, or was on Mo or a silicide.", "A random 162 steps were searched again on PET-MAD alone, about three times as hard and from another seed. In rev-vdW-DF2 its top was over 0.1 eV lower (about 14% of a typical barrier) in 24, and that much higher in 11. Only 10 of the lower ones were converged saddles that lead to the products, and those were at most 0.5 eV lower.", "As a test of the program alone, VASP made r²SCAN+rVV10 single points on the same structures for 1099 steps of smaller fragments without spin. Its barriers differed from our DFT code's by a mean 0.004 eV (0.6% of their mean size), and by at most 0.03."], "outcome": "The top is a saddle that was converged on DFT's forces, with a negative curvature along its mode. DFT relaxations from its two sides gave the structures before and after it. Those could stop at 0.05 eV/Å, so either may be a shelf and no true minimum.", "top_above_the_reactants_eV": {"rev-vdW-DF2": 0.43, "r²SCAN+rVV10": 0.45, "optB88-vdW": 0.45, "RPBE": 0.49, "range": "0.06 eV, 13% of their mean size (0.02 eV without RPBE)"}, "reaction_energy_eV": {"rev-vdW-DF2": -0.39, "r²SCAN+rVV10": -0.43, "optB88-vdW": -0.41, "RPBE": -0.3, "range": "0.13 eV, 34% of their mean size (0.04 eV without RPBE)", "signs": "agree"}, "rates": {"about": "By transition-state theory, at kT/h over the highest in free energy of the top and the two sides, with no tunnelling, diffusion or count of equivalent paths. Where two fragments meet, a constant is per site, and is to be multiplied by both coverages. The adsorbate's atoms vibrate harmonically on a rigid slab, with imaginary modes and those under 50 cm⁻¹ raised to that, which understates the entropy of what is loosely bound.", "°C": [200, 300, 400], "forward": {"rev-vdW-DF2_zero_point_change_to_the_top_eV": -0.15, "rev-vdW-DF2_prefactor_over_the_top_at_300_°C_per_s": "1.1e+13", "log10_rate_constant_per_s": {"rev-vdW-DF2": [9.9, 10.5, 11.0], "r²SCAN+rVV10": [9.7, 10.4, 10.8], "optB88-vdW": [9.7, 10.3, 10.8], "RPBE": [9.3, 10.0, 10.5], "range": [0.6, 0.5, 0.5], "range_without_RPBE": [0.2, 0.2, 0.2]}}, "backward": {"rev-vdW-DF2_zero_point_change_to_the_top_eV": -0.04, "rev-vdW-DF2_prefactor_over_the_top_at_300_°C_per_s": "8.7e+12", "log10_rate_constant_per_s": {"rev-vdW-DF2": [4.5, 6.0, 7.1], "r²SCAN+rVV10": [3.9, 5.5, 6.7], "optB88-vdW": [4.1, 5.7, 6.8], "RPBE": [4.9, 6.3, 7.4], "range": [1.0, 0.8, 0.7], "range_without_RPBE": [0.6, 0.5, 0.4]}}}, "in_rev-vdW-DF2": {"apart": {"CH3CH2CH*": "C to 2 Al and 2 Ti; H to 1 Ti", "CH3CH2C*": "C to 2 Al and 2 Ti", "H*": "H to 1 Al and 2 Ti"}, "along_the_path": {"before": {"eV_against_the_top_on_the_structures_mesh": -0.34, "parting_C1–H2_Å": 1.17, "bonded": "C to 2 Al and 2 Ti; H to 1 Ti"}, "top": {"eV_against_the_top_on_the_structures_mesh": 0.0, "parting_C1–H2_Å": 1.62, "bonded": "C to 2 Al and 2 Ti; H to 1 Ti"}, "after": {"eV_against_the_top_on_the_structures_mesh": -0.85, "parting_C1–H2_Å": 2.84, "bonded": "C to 2 Al and 2 Ti; H to 1 Al and 2 Ti"}}, "at_the_top": {"bonds_to_the_slab_Å": {"C1–Ti(s)": [2.14, 2.25], "C1–Al(s)": [2.14, 2.18], "H2–Ti(s)": [1.79]}, "own_bonds_Å": {"C1–C3": 1.55, "C3–H4": 1.11, "C3–H5": 1.12, "C3–C6": 1.53, "C6–H7": 1.1, "C6–H8": 1.1, "C6–H9": 1.1}, "bader_charge_e": -1.98, "bader_charges_e": {"C1": -1.54, "H2": -0.41, "C3": 0.03, "H4": -0.01, "H5": -0.04, "C6": 0.02, "H7": -0.0, "H8": -0.01, "H9": -0.02}, "work_function_eV": {"clean": 4.29, "with_it": 4.03}, "d_band_centre_of_the_bonded_atoms_when_clean_eV": 1.13, "largest_move_of_a_slab_atom_Å": 0.14, "wavenumbers_cm-1": "932i 63 107 121 205 256 347 417 482 519 751 871 1028 1039 1045 1237 1280 1354 1406 1427 1435 1583 2752 2868 2922 2983 3004", "structure_Å": "C1 0.00 0.00 0.47; H2 -0.47 1.55 0.44; C3 -0.13 0.06 2.02; H4 0.49 0.89 2.41; H5 -1.17 0.34 2.30; C6 0.22 -1.23 2.76; H7 0.05 -1.10 3.84; H8 -0.38 -2.08 2.41; H9 1.28 -1.50 2.62; Ti(s) -0.01 -1.32 -1.20; Ti(s) 0.00 1.41 -1.28; Al(s) 2.09 0.00 0.04; Al(s) -2.13 -0.06 0.04"}}, "run_times": ["a search for a fragment's poses with the learned potential PET-MAD (93 atoms): 636 s on 16 vCPUs (Intel Xeon).", "a search for a step's saddles with the learned potential PET-MAD (93 atoms): 1,669 s on 16 vCPUs (AMD EPYC).", "rev-vdW-DF2 search for a saddle and its ends in our DFT code, with the learned potential PET-MAD choosing the steps (93 atoms): 1,389 s on 16 vCPUs (Intel Xeon).", "rev-vdW-DF2 relaxation of a slab in our DFT code (84 atoms): 24 s on 16 vCPUs (AMD EPYC).", "rev-vdW-DF2 single point on a slab in our DFT code, with a search for lower electronic states, 3 runs (84 to 93 atoms): 22 to 265 s each on 16 vCPUs (AMD EPYC).", "r²SCAN+rVV10 single point on a slab in our DFT code, with a search for lower electronic states, 2 runs (84 to 93 atoms): 85 to 136 s each on 16 vCPUs (AMD EPYC).", "optB88-vdW single point on a slab in our DFT code, with a search for lower electronic states, 2 runs (84 to 93 atoms): 35 to 79 s each on 16 vCPUs (AMD EPYC).", "RPBE single point on a slab in our DFT code, with a search for lower electronic states, 2 runs (84 to 93 atoms): 26 to 36 s each on 16 vCPUs (AMD EPYC).", "searches for saddles and their ends with a learned potential, and not DFT (93 atoms): 32 s on one shared H100.", "rev-vdW-DF2 force constants of an adsorbate by finite differences in our DFT code, 2 runs (93 atoms): 585 to 731 s each on 16 vCPUs (AMD EPYC, Intel Xeon)."]}